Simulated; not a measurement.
{"formula": "CuAlSe2", "space_group": "I-42d", "property": "relaxed structure and ground state", "method": {"name": "vdW-DF2", "program": "VASP 6.6.1", "in_general": "The crystal is relaxed with density functional theory in VASP, a plane-wave PAW code, using vdW-DF2, a nonlocal van der Waals functional, with spin. DFT starts from a learned potential's guess (PET-MAD or PET-OMat) where that lies near the starting structure, and from the starting structure too where the guess goes far. A few collinear magnetic orders are tried wherever a moment survives, and the relaxation keeps the starting symmetry unless such an order lowers it. All this is at 0 K, for perfectly ordered crystals, without zero-point energy, spin–orbit coupling or a Hubbard U. VASP gives the energies, forces and stresses, and our own optimiser moves the atoms and the cell, with the stress corrected for the finite cutoff."}, "structure": {"cell": {"a": 5.818, "c": 11.392}, "sites": [["Cu", "4a", 0, 0, 0], ["Al", "4b", 0, 0, 0.5], ["Se", "8d", 0.2595, 0.25, 0.125]], "relaxed_in": "vdW-DF2", "starting_structure": "a measured one from the Crystallography Open Database", "before_relaxation": {"space_group": "I-42d", "cell": {"a": 5.617, "c": 10.922}, "sites": [["Cu", "4a", 0, 0, 0], ["Al", "4b", 0, 0, 0.5], ["Se", "8d", 0.26, 0.25, 0.125]]}}, "values": {"volume_Å3_per_atom": 24.1, "density_g_per_cm3": 4.28, "formation_energy_eV_per_atom": -0.742, "band_gap_eV": 0.5, "least_direct_gap_eV": 0.5, "magnetic_order": "none"}, "measured": ["Measured at an unlisted temperature: a = 5.617 Å and c = 10.922 Å (Hahn et al., Zeitschrift für anorganische und allgemeine Chemie 271, 153, 1953; COD 1542202). The relaxed volume is 11.9% larger. In the measured cell, the relaxed fractional coordinates put every atom within 0.01 Å of its measured place."], "notes_on_the_results": {"notes": ["Relaxed CuAlSe₂: space group I-42d, 8 atoms in the primitive cell, 24.10 Å³ per atom, 4.28 g/cm³", "Neighbours: Cu has 4 Se at 2.53 Å [CuSe₄ tetrahedron]. Al has 4 Se at 2.47 Å [AlSe₄ tetrahedron]. Se has 2 Al at 2.47 Å and 2 Cu at 2.53 Å.", "Formation energy: −0.742 eV per atom, from fcc Cu (space group Fm-3m), fcc Al (space group Fm-3m) and trigonal Se (space group P3_121).", "Magnetism: no moments survive from a start with parallel spins.", "Band gap (vdW-DF2): 0.50 eV, direct, at Γ."]}, "run_times": {"this_calculation": ["VASP, vdW-DF2 single point, 3 runs (8 atoms): from 25 s (32 k-points, spin-polarised, light settings) to 33 s (128 k-points) on 16 vCPUs (AMD EPYC), summing to 90 s.", "The learned potential PET-OMat, finite-difference Hessian to precondition DFT's relaxation (8 atoms): 9 s on 4 vCPUs (AMD EPYC).", "VASP, vdW-DF2 relaxation (8 atoms, 75 k-points, 3 steps): 62 s on 16 vCPUs (AMD EPYC).", "VASP, vdW-DF2 single point with band energies (8 atoms, 5×5×5 k-mesh, bands at 73 k-points): 58 s on 16 vCPUs (AMD EPYC).", "Together these used 57 vCPU-minutes."]}}